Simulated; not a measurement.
{"formula": "Mg3AuGa3", "space_group": "C2/m", "property": "orbital make-up of the electronic states", "method": {"name": "r²SCAN, with Löwdin's projections of the states", "program": "our DFT code", "known_error": "In our tests on 61 crystals, our DFT code and VASP agreed within 0.05 eV on a centre and 1 point on a share nine times in ten, but another choice of orbitals often changes a share by 10 to 60% of itself, and typically moves a centre by 0.1 eV, or by 0.3 for an early metal's d and 0.7 for a metal's p."}, "notes": ["Our DFT code projects the states on free atoms' orbitals, made orthogonal by Löwdin's method, and our own script averages over energy, so counts and shares are approximate.", "A shell's centre is the mean energy of the middle 80% of its filled states, over all its element's atoms, and its marks are the means around their 10% and 90% points. Its count includes its share of the bonds, so a formally empty shell has one too.", "Energies are from the Fermi level, and states are counted down to −12 eV, or −17 for Ga 4s and Ga 4p. A shell may have gaps between its marks, so its centre is a mean and needn't be a level. Weight in a distant band can pull a mark far out, and the centre too.", "Densities of states are of both spins, and are converged to about 5%, except beside narrow peaks and in dips. Those at the Fermi level are averaged over about 0.1 eV, so beside a steep edge they take in its tail.", "The rest of the states lies in shells that aren't named, such as most elements' outer s, or in no orbital, as between the atoms. Most metals' empty p shells aren't projected on, so their neighbours' counts and shares take in part of that weight.", "These states are calculated without spin–orbit coupling, which would split Au 5d."], "structure": {"cell": {"a": 9.852, "b": 3.69, "c": 15.073, "beta": 105}, "sites": [["Mg", "4i", -0.0016, 0, 0.3594], ["Mg", "4i", 0.1195, 0, 0.9266], ["Mg", "4i", 0.2374, 0, 0.2244], ["Au", "4i", 0.2803, 0, 0.634], ["Ga", "4i", 0.3611, 0, 0.4761], ["Ga", "4i", 0.3951, 0, 0.9275], ["Ga", "4i", 0.4892, 0, 0.7845]], "relaxed_in": "r²SCAN", "starting_structure": "a calculated one from the Alexandria database"}, "values": {"filled_shells": {"Au 5d": {"electrons_per_atom": 9.6, "centre_eV": -5.62, "lower_mark_eV": -6.5, "upper_mark_eV": -4.4}, "Ga 4s": {"electrons_per_atom": 1.4, "centre_eV": -6.49, "lower_mark_eV": -9.4, "upper_mark_eV": -2.0}, "Ga 4p": {"electrons_per_atom": 2.9, "centre_eV": -3.13, "lower_mark_eV": -7.3, "upper_mark_eV": -0.6}}, "states_at_the_fermi_level_per_eV_per_atom": 0.27, "mean_states_per_eV_per_atom_in_ranges_from_the_fermi_level": {"−1.5 to 0 eV": 0.33, "−0.3 to 0 eV": 0.26, "0 to 0.3 eV": 0.29, "0 to 1.5 eV": 0.29}, "shares_at_the_fermi_level_percent": {"Ga 4p": 65, "Ga 4s": 8, "Au 5d": 3, "the rest": 23}, "states_at_the_fermi_level_per_eV_per_atom_of_its_element": {"Au 5d": 0.062, "Ga 4s": 0.051, "Ga 4p": 0.41}}, "ground_state": {"method": "r²SCAN", "program": "our DFT code", "energy_above_hull_meV_per_atom": 19, "magnetic_order": "none"}, "notes_on_the_results": {"notes": ["Within 1.5 eV of the Fermi level the density of states, per eV and atom and averaged over about 0.1 eV, is highest (0.42) at −1.10 eV. Within 1.5 eV of the Fermi level it is lowest (0.26) at +0.55 eV."]}, "run_times": {"this_property": ["Our DFT code, r²SCAN single point with density of states (14 atoms, 10×10×10 k-mesh, 19×19×19 k-mesh for the density of states): 4.1 min on 16 vCPUs (AMD EPYC)."]}}